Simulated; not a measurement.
{"material": "amorphous SiO₂/largely crystalline HfO₂ with an oxide layer of 50% Ge and 50% Li, at 3.6×10¹⁴ cations/cm²", "family": "thinner and thicker dipole layers between amorphous silica and largely crystalline hafnia", "design": {"dopant": "Li", "codopant": "Ge", "share": 50, "cations": 4}, "added_cations_1e14_per_cm2": {"Ge": 1.81, "Li": 1.81}, "method": "Learned potentials made this structure. NEP89 quenched the two films, and PET-MAD relaxed them, and then, with every mass set to 25 u, melted the middle of the stack at 5000 K, held it at 3200 K for 4.5 ps, cooled it to 1400 K in 9 ps and then to 100 K, and relaxed it. r²SCAN at 500 eV (PAW, Γ point, dipole correction) then relaxed it for up to 12 steps, towards 0.12 eV/Å. Atoms tagged 0 stayed where the potentials put them, and those tagged 2 moved as one body. The undoped stacks' and crystalline oxides' values were calculated beforehand in the DFT code, with the same PAW files. A threshold shift is the vacuum step of a blank, which is the same stack with a layer of HfO₂, less this stack's. The blank's layer has as many cations as this one. What HSE06 adds to the blank is taken from a blank with eight. No cell was tested for whether bonds still join the silica to the hafnia.", "check_against_measurements": "At this dose the method failed its check. With La, Al and Y, mean shifts from the blank were 0.165 V off, where predicting no shift gives 0.166, though the three came out in the measured order. From the stack with no layer, which wasn't the check's zero, they were 0.05 V off. The measured values were interpolated or scaled from other doses, and the other elements and quantities are unchecked at this one. No measured shift was compared for Ge. No measured shift was compared for Li.", "limits": "There is no silicon channel, gate metal or fixed charge, and the layer was put at the interface by hand. The potentials have no explicit long-range electrostatics. PET-MAD's energies favour large dipoles more than r²SCAN's do, so it probably exaggerates differences between layers. The slab's free faces can set its gap. The melt's height is fixed by an assumed volume for each oxide, which the added thickness mostly repeats.", "note": "This is one small glass. Its step scatters from glass to glass by 0.6 to 1.2 V, depending on the layer, so only the mean of many is a prediction. A state's shares are as the DFT code divides it among the atoms, and another division would give other shares.", "zero_of_the_shifts": "The blank only adds HfO₂ to HfO₂, which should shift nothing, yet its vacuum step lies 0.21 ± 0.05 V from that of the stack with no layer, for an unknown cause. So the zero of these shifts is unsure by about that much, and those from the blank were mostly more negative than the measured ones.", "threshold_shift_of_all_cells_V": {"mean": -0.476, "standard_error": 0.076, "cells": 126, "mean_from_the_stack_with_no_layer": -0.257}, "r2SCAN": {"vacuum_step_hafnia_less_silica_eV": -1.013, "slab_gap_eV": 3.833, "highest_filled_state_shares": {"Si": 0.0, "O": 0.94, "Hf": 0.05, "Li": 0.0, "Ge": 0.01}, "lowest_empty_state_shares": {"Si": 0.0, "O": 0.38, "Hf": 0.62, "Li": 0.0, "Ge": 0.0}, "threshold_shift_V": -0.531, "largest_force_left_eV_per_angstrom": 0.069, "dopants": {"Ge": {"effective_coordination_number": 3.99, "oxygen_bond_angstrom": 1.74, "share_of_its_oxygens_on_Si": 0.5, "share_of_its_oxygens_on_Hf": 0.5}, "Li": {"effective_coordination_number": 3.42, "oxygen_bond_angstrom": 2.056, "share_of_its_oxygens_on_Si": 0.57, "share_of_its_oxygens_on_Hf": 0.86}}, "Si_O_Si_bridges": 40, "oxygens_on_one_Si": 16, "O_O_bonds": 0}, "structure_from_the_learned_potentials": {"cell_angstrom": [10.5, 10.5, 28.0], "elements": "Si O Si Si Si O O O O Si O O Si O O O O O Si O O Si O O Si Si O Si O Si O O O O Si O O Si O Si O O O Si Si O Si Si Si O Si O O O Si O O O O O O O O Si O O O O O Si O O O Hf Hf Hf Hf Hf Hf O Hf O Hf O O O O O Hf Hf O O O O Hf O O O Hf O O O O O Hf O O O O Hf Hf Hf Hf O O O O O O O O Hf O Hf O O O Hf O O O O Hf O O O O Hf O Hf O O Hf O Li Ge O O O O O Li Ge", "tags": "111101100011101111100011001001100010010001111001001111000110010000110111121221211111212122211222211112121211212212112211112112211122112222221222111111111", "positions_angstrom": [[10.109, 9.192, 11.728], [9.135, 10.35, 12.342], [3.872, 2.688, 13.632], [2.6, 7.797, 9.694], [8.864, 7.868, 6.653], [10.268, 2.308, 12.175], [1.995, 7.182, 11.099], [5.533, 2.681, 6.991], [7.373, 4.471, 6.351], [2.384, 2.802, 9.206], [3.418, 9.566, 12.963], [9.168, 3.798, 10.575], [5.935, 6.699, 11.298], [10.433, 10.126, 8.881], [3.222, 9.31, 9.702], [8.85, 1.177, 10.12], [9.3, 8.464, 10.494], [3.218, 1.548, 9.906], [8.177, 7.57, 9.731], [9.747, 3.645, 5.702], [7.304, 3.575, 8.795], [9.928, 2.061, 6.082], [1.629, 6.387, 13.835], [10.494, 7.846, 12.615], [4.35, 5.27, 9.11], [6.373, 3.944, 7.501], [1.042, 10.022, 11.553], [0.784, 9.171, 7.869], [3.167, 4.187, 8.991], [1.08, 6.595, 12.321], [0.517, 5.099, 11.88], [6.188, 0.344, 5.972], [8.029, 0.079, 7.817], [1.421, 7.861, 8.555], [0.116, 3.635, 11.279], [2.064, 2.247, 7.743], [4.922, 0.519, 8.324], [6.383, 9.383, 15.084], [10.311, 8.581, 6.732], [8.949, 4.845, 6.483], [3.718, 6.763, 9.19], [1.396, 8.898, 15.773], [3.035, 0.402, 16.478], [8.534, 4.538, 9.321], [4.128, 0.186, 9.73], [1.906, 10.106, 7.186], [2.13, 1.106, 6.61], [8.939, 1.377, 11.742], [5.07, 1.144, 6.824], [5.334, 5.141, 7.842], [4.932, 9.39, 12.384], [6.037, 9.812, 13.522], [5.068, 10.382, 11.048], [8.318, 5.985, 9.961], [7.746, 10.481, 6.211], [3.649, 1.097, 6.026], [9.071, 6.394, 5.978], [5.259, 5.396, 10.477], [6.936, 6.071, 16.761], [9.815, 1.931, 7.711], [0.899, 1.515, 5.611], [6.343, 0.128, 16.266], [9.45, 4.824, 8.04], [9.256, 0.728, 8.65], [8.181, 7.773, 8.138], [7.981, 8.925, 5.772], [4.966, 7.776, 12.05], [7.617, 2.148, 12.196], [8.751, 1.072, 5.494], [1.596, 0.025, 15.743], [6.699, 7.791, 10.327], [1.148, 3.174, 10.14], [1.424, 9.134, 18.528], [6.999, 9.094, 22.076], [5.234, 7.193, 17.076], [8.749, 6.509, 20.978], [5.246, 1.258, 20.975], [3.294, 4.8, 18.337], [5.247, 6.507, 20.979], [5.252, 8.274, 15.434], [7.331, 4.589, 18.276], [0.411, 0.812, 16.56], [6.8, 3.898, 12.692], [3.759, 8.405, 17.881], [1.746, 10.388, 22.446], [8.729, 6.405, 18.759], [0.002, 5.101, 20.498], [1.748, 6.188, 18.899], [10.498, 9.096, 22.077], [1.747, 6.508, 20.982], [10.494, 10.35, 20.493], [1.742, 1.1, 18.924], [1.36, 4.196, 17.242], [3.496, 10.345, 20.491], [10.498, 3.844, 22.079], [6.999, 2.371, 20.687], [1.745, 2.694, 22.503], [3.824, 3.082, 17.66], [8.5, 7.44, 16.788], [3.216, 6.072, 16.613], [9.033, 9.214, 17.788], [8.749, 7.945, 22.504], [8.924, 3.787, 19.082], [5.247, 10.386, 22.448], [7.159, 10.22, 18.225], [10.499, 7.626, 20.687], [8.986, 4.432, 16.836], [0.044, 4.076, 14.783], [8.746, 10.387, 22.452], [3.241, 10.294, 18.43], [8.749, 1.258, 20.977], [3.498, 9.094, 22.076], [10.427, 0.074, 18.383], [1.747, 7.948, 22.506], [5.19, 0.664, 18.589], [6.874, 5.854, 12.295], [7.0, 10.344, 20.492], [3.497, 7.62, 20.69], [6.609, 8.351, 17.972], [8.676, 0.99, 18.849], [5.101, 5.748, 18.655], [5.1, 1.893, 16.717], [10.497, 2.378, 20.684], [1.759, 4.946, 15.284], [0.106, 6.716, 16.921], [6.998, 7.621, 20.688], [8.744, 5.136, 22.449], [1.852, 7.643, 17.322], [4.902, 3.571, 12.762], [1.332, 0.496, 14.227], [5.248, 2.694, 22.501], [3.494, 5.093, 20.496], [10.319, 5.071, 18.376], [7.837, 8.763, 15.371], [6.995, 5.095, 20.493], [3.497, 2.371, 20.688], [5.246, 5.135, 22.451], [3.496, 3.842, 22.079], [8.749, 2.695, 22.505], [1.745, 1.26, 20.974], [6.535, 3.024, 17.356], [5.248, 7.945, 22.502], [6.998, 3.842, 22.077], [1.747, 5.137, 22.458], [0.101, 7.698, 14.577], [8.985, 4.845, 15.128], [9.049, 6.554, 14.938], [2.994, 1.782, 12.58], [2.855, 3.678, 14.424], [4.741, 1.96, 14.773], [7.659, 4.009, 14.405], [0.126, 2.74, 16.334], [2.166, 0.247, 12.733]]}, "structure_after_r2SCAN": {"cell_angstrom": [10.5, 10.5, 28.0], "elements": "Si O Si Si Si O O O O Si O O Si O O O O O Si O O Si O O Si Si O Si O Si O O O O Si O O Si O Si O O O Si Si O Si Si Si O Si O O O Si O O O O O O O O Si O O O O O Si O O O Hf Hf Hf Hf Hf Hf O Hf O Hf O O O O O Hf Hf O O O O Hf O O O Hf O O O O O Hf O O O O Hf Hf Hf Hf O O O O O O O O Hf O Hf O O O Hf O O O O Hf O O O O Hf O Hf O O Hf O Li Ge O O O O O Li Ge", "tags": "111101100011101111100011001001100010010001111001001111000110010000110111121221211111212122211222211112121211212212112211112112211122112222221222111111111", "positions_angstrom": [[9.915, 9.178, 11.697], [8.963, 10.347, 12.337], [3.499, 2.586, 13.57], [2.574, 7.782, 9.712], [8.864, 7.868, 6.653], [10.172, 2.269, 12.162], [1.92, 7.173, 11.11], [5.533, 2.681, 6.991], [7.373, 4.471, 6.351], [2.384, 2.802, 9.206], [3.159, 9.466, 12.837], [9.167, 3.754, 10.523], [5.835, 6.664, 11.313], [10.433, 10.126, 8.881], [3.177, 9.307, 9.695], [8.81, 1.163, 10.103], [9.117, 8.502, 10.455], [3.229, 1.559, 9.894], [8.069, 7.536, 9.713], [9.747, 3.645, 5.702], [7.304, 3.575, 8.795], [9.928, 2.061, 6.082], [1.326, 6.32, 13.856], [10.308, 7.801, 12.541], [4.35, 5.27, 9.11], [6.373, 3.944, 7.501], [0.833, 9.97, 11.454], [0.784, 9.171, 7.869], [3.167, 4.187, 8.991], [0.942, 6.577, 12.298], [0.466, 5.065, 11.82], [6.188, 0.344, 5.972], [8.029, 0.079, 7.817], [1.421, 7.861, 8.555], [0.082, 3.581, 11.265], [2.064, 2.247, 7.743], [4.922, 0.519, 8.324], [5.869, 9.203, 15.107], [10.311, 8.581, 6.732], [8.949, 4.845, 6.483], [3.718, 6.763, 9.19], [0.823, 8.648, 15.705], [2.454, 0.162, 16.446], [8.533, 4.532, 9.315], [4.094, 0.18, 9.717], [1.906, 10.106, 7.186], [2.13, 1.106, 6.61], [8.823, 1.379, 11.718], [5.07, 1.144, 6.824], [5.334, 5.141, 7.842], [4.701, 9.331, 12.344], [5.698, 9.73, 13.561], [4.98, 10.354, 11.064], [8.278, 5.963, 9.976], [7.746, 10.481, 6.211], [3.649, 1.097, 6.026], [9.071, 6.394, 5.978], [5.213, 5.308, 10.505], [6.288, 5.84, 16.663], [9.815, 1.931, 7.711], [0.899, 1.515, 5.611], [5.768, -0.088, 16.291], [9.45, 4.824, 8.04], [9.256, 0.728, 8.65], [8.181, 7.773, 8.138], [7.981, 8.925, 5.772], [4.799, 7.724, 11.982], [7.479, 2.17, 12.077], [8.751, 1.072, 5.494], [1.045, -0.23, 15.678], [6.575, 7.707, 10.283], [1.143, 3.125, 10.15], [0.766, 8.877, 18.469], [6.3, 8.761, 22.02], [4.596, 6.957, 16.988], [8.05, 6.177, 20.921], [4.548, 0.925, 20.918], [2.652, 4.544, 18.288], [4.548, 6.175, 20.922], [4.701, 8.108, 15.379], [6.687, 4.356, 18.198], [-0.192, 0.519, 16.451], [6.458, 3.824, 12.522], [3.113, 8.157, 17.822], [1.047, 10.056, 22.389], [8.059, 6.104, 18.707], [-0.697, 4.768, 20.442], [1.082, 5.901, 18.84], [9.799, 8.764, 22.021], [1.048, 6.175, 20.925], [9.795, 10.018, 20.436], [1.064, 0.826, 18.861], [0.752, 3.97, 17.117], [2.797, 10.013, 20.434], [9.799, 3.512, 22.022], [6.3, 2.038, 20.63], [1.046, 2.362, 22.446], [3.189, 2.841, 17.598], [7.887, 7.181, 16.749], [2.606, 5.845, 16.561], [8.38, 8.934, 17.796], [8.05, 7.613, 22.448], [8.272, 3.496, 18.936], [4.548, 10.054, 22.391], [6.51, 9.93, 18.234], [9.8, 7.294, 20.63], [8.38, 4.264, 16.718], [-0.462, 3.964, 14.636], [8.047, 10.054, 22.395], [2.594, 10.027, 18.388], [8.05, 0.926, 20.92], [2.799, 8.762, 22.019], [9.769, -0.181, 18.31], [1.048, 7.615, 22.449], [4.522, 0.412, 18.575], [6.73, 5.823, 12.344], [6.301, 10.012, 20.435], [2.798, 7.288, 20.633], [5.949, 8.079, 17.933], [8.017, 0.716, 18.801], [4.441, 5.513, 18.601], [4.483, 1.641, 16.695], [9.798, 2.046, 20.628], [1.277, 4.765, 15.19], [-0.548, 6.508, 16.916], [6.3, 7.288, 20.631], [8.046, 4.804, 22.392], [1.208, 7.393, 17.285], [4.579, 3.419, 12.708], [0.969, 0.276, 14.153], [4.549, 2.362, 22.445], [2.795, 4.761, 20.439], [9.678, 4.796, 18.294], [7.305, 8.562, 15.392], [6.296, 4.762, 20.437], [2.798, 2.039, 20.631], [4.547, 4.803, 22.395], [2.797, 3.51, 22.022], [8.05, 2.363, 22.448], [1.046, 0.927, 20.917], [5.899, 2.79, 17.296], [4.549, 7.613, 22.445], [6.299, 3.51, 22.02], [1.048, 4.805, 22.401], [-0.443, 7.557, 14.49], [8.467, 4.688, 15.018], [8.514, 6.398, 14.849], [2.636, 1.689, 12.511], [2.453, 3.6, 14.288], [4.224, 1.779, 14.743], [7.151, 3.833, 14.293], [-0.389, 2.488, 16.178], [1.892, 0.136, 12.697]]}, "run_times": ["melt and quench of 2 cells with the learned potential PET-MAD, 64 runs (153 atoms): 1,897 to 5,195 s each on 4 vCPUs (AMD EPYC, Intel Xeon).", "r²SCAN relaxation, 127 runs (153 atoms): 91 to 842 s each on 16 vCPUs (AMD EPYC, Intel Xeon).", "HSE06 single point, 4 runs (153 atoms): 380 to 517 s each on 16 vCPUs (AMD EPYC)."]}